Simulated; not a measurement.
{"formula": "SrSn2Se4", "space_group": "Cmcm", "property": "Mössbauer parameters", "of": {"nucleus": "119Sn"}, "method": {"name": "r²SCAN+rVV10", "program": "dft", "known_error": "In our tests its isomer shifts missed 27 measured ones by 0.12 mm/s on average, and its splittings were typically a quarter off, and too large for tin(II)."}, "notes": ["The parameters are for atoms at rest. Velocities are for the γ ray of 23.87 keV. The splitting has the sign of eQVzz, for the excited level's tabulated quadrupole moment Q of −132 mb (Stone, IAEA, INDC(NDS)-0833, 2021).", "The isomer shift is against CaSnO₃ or SnO₂, from the density at the nucleus by a straight line that is fitted to the measured shifts of 27 sites. How well it ranks similar crystals hasn't been tested.", "Spin–orbit coupling is left out, which can move the gradients at and beside Sn. In our tests it moved some heavy elements' by next to nothing, and Bi's in Bi₂Se₃ by over half."], "values": {"sites": {"Sn": {"isomer_shift_mm_per_s": 2.59, "quadrupole_splitting_mm_per_s": 0.64, "Vzz_1e21_V_per_m2": -7.77, "asymmetry": 0.05, "Vzz_axis": "towards a neighbouring Se"}}}, "structure": {"cell": {"a": 4.146, "b": 13.097, "c": 13.898}, "sites": [["Sr", "4c", 0, 0.1065, 0.25], ["Sn", "8f", 0, 0.3675, 0.0653], ["Se", "4a", 0, 0, 0], ["Se", "4c", 0, 0.4339, 0.25], ["Se", "8f", 0, 0.2731, 0.6128]], "relaxed_in": "r²SCAN+rVV10", "starting_structure": "a calculated one from the Alexandria database"}, "ground_state": {"method": "r²SCAN+rVV10", "program": "dft", "energy_above_hull_meV_per_atom": 50, "magnetic_order": "none"}, "notes_on_the_results": {"notes": ["By Löwdin's projections, Sn's valence shell holds 1.55 s and 1.90 p electrons, of which the p orbital along the axis of Vzz holds 0.66 electrons, and the two across it 0.62 each on average. These counts move charge from anions to cations, so they compare only between sites with like neighbours, and to about 0.03 electron. In our tests an imbalance of under 0.2 electron followed the gradient poorly. In a few test crystals an s electron was worth about +3.6 mm/s of shift, and a p electron −0.4."]}, "run_times": {"this_property": ["r²SCAN+rVV10 single point with electric field gradients, 2 runs (14 atoms): 16 s (240 k-points) and 29 s (576 k-points) on 16 vCPUs (Intel Xeon).", "r²SCAN+rVV10 single point (14 atoms, 240 k-points): 31 s on 16 vCPUs (Intel Xeon).", "Together these used 20 vCPU-minutes."]}}